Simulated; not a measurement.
{"formula": "Rb2NaFeO3", "space_group": "Cmme", "property": "electric field gradients and quadrupole couplings", "method": {"name": "r²SCAN+U (U = 2.5 eV on Fe)", "program": "dft", "known_error": "In our tests on 74 crystals, none a known magnet or with a U, 83 quadrupole couplings lay typically 10% from the measured ones, but small ones can be far off, and in four salts with nearly degenerate d orbitals Fe's Mössbauer splittings were mostly 1.6 to 3 times too large."}, "notes": ["The gradients are for atoms at rest. Vzz is the tensor's principal value of largest size. A coupling is the size of eQVzz/h, for the isotope's tabulated quadrupole moment Q (Stone, IAEA, INDC(NDS)-0833, 2021). A site's number counts its element's sites in the structure's order.", "The gradients are those of the magnetic state, whose order, uneven filling of the orbitals or slight distortion can give a site a gradient or an asymmetry that the structure's symmetry forbids. Where it makes a site's atoms differ, the largest is given. An NQR line leaves out the hyperfine field of that order, which would split it.", "The remaining notes are on the crystal's structure and ground state.", "In our tests on oxides, the gap in r²SCAN with a U missed measured ones by 0.5 eV on average, and was about as often too wide as too narrow.", "r²SCAN+U can choose the wrong magnetic order, or give one to a crystal that really has none."], "structure": {"cell": {"a": 6.255, "b": 11.303, "c": 6.879}, "sites": [["Rb", "4a", 0.25, 0, 0], ["Rb", "4g", 0, 0.25, 0.3449], ["Na", "4b", 0.25, 0, 0.5], ["Fe", "4g", 0, 0.25, 0.8364], ["O", "4e", 0.25, 0.25, 0], ["O", "8m", 0, 0.1107, 0.6879]], "relaxed_in": "r²SCAN+U (U = 2.5 eV on Fe)", "starting_structure": "a calculated one from the Open Quantum Materials Database"}, "values": {"sites": {"Rb1": {"Vzz_1e21_V_per_m2": 9.37, "asymmetry": 0.65, "isotope": "87Rb", "quadrupole_coupling_size_MHz": 30.2, "highest_NQR_line_MHz": 16.2}, "Rb2": {"Vzz_1e21_V_per_m2": -11.7, "asymmetry": 0.39, "isotope": "87Rb", "quadrupole_coupling_size_MHz": 37.8, "highest_NQR_line_MHz": 19.3}, "Na": {"Vzz_1e21_V_per_m2": -0.78, "asymmetry": 0.24, "Vzz_axis": "along a", "isotope": "23Na", "quadrupole_coupling_size_MHz": 1.97, "highest_NQR_line_MHz": 0.994}, "Fe": {"Vzz_1e21_V_per_m2": -4.78, "asymmetry": 0.5}, "O1": {"Vzz_1e21_V_per_m2": 6.04, "asymmetry": 0.15, "isotope": "17O", "quadrupole_coupling_size_MHz": 3.74, "highest_NQR_line_MHz": 1.12}, "O2": {"Vzz_1e21_V_per_m2": 2.7, "asymmetry": 0.66, "isotope": "17O", "quadrupole_coupling_size_MHz": 1.67, "highest_NQR_line_MHz": 0.469}}}, "ground_state": {"method": "r²SCAN+U", "program": "dft", "energy_above_hull_meV_per_atom": 0, "magnetic_order": "antiferromagnetic"}, "run_times": {"this_property": ["r²SCAN+U single point with electric field gradients (28 atoms, 96 k-points, spin-polarised): 31 s on 16 vCPUs (Intel Xeon)."]}}